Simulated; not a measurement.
{"formula": "Ag2SnGeS4", "space_group": "Pmn2_1", "property": "point defect", "of": {"defect": "F on S's site", "site": ["S", "4b", 0.2037, 0.1863, 0.5945]}, "method": {"name": "r²SCAN supercell at one k-point, searched from several starting structures in PBEsol, corrected for its size, and set against HSE06's band edges", "program": "VASP 6.6.1, with our DFT code for the band edges and the permittivity, and pydefect 0.10.1 for the correction"}, "notes": ["Only the nearest neighbours are listed, so longer bonds may be left out.", "The remaining notes are on the crystal's structure and ground state.", "r²SCAN puts Cu's and Ag's filled d levels too high, so such a compound's gap is typically 0.6 to 1.1 eV too narrow, and can close."], "caution": "Some of these results are doubtful; see the notes after them.", "values": {"host_band_gap_eV": 2.19, "stable_charges": [1, -1], "further_charges_may_be_stable": true, "transition_levels": [{"charges": "+1/-1", "above_valence_band_eV": 1.27, "below_conduction_band_eV": 0.92}], "formation_energy_with_fermi_level_at_valence_band_top_eV": {"+1": -0.17, "-1": 2.38}, "formation_energy_with_fermi_level_in_mid_gap_eV": 0.93, "growth_for_these_energies": {"favours_the_defect": "most", "chemical_potentials_from_elements_at_0_K_eV": {"F": -3.4, "S": -0.55}, "in_equilibrium_with": ["the phases into which the crystal would decompose, in its place", "elemental Ag", "solid SnS from the Materials Project", "solid SnGeS₃ from the Materials Project", "solid Ag₂GeS₃ from our own calculations", "solid Sn₆GeF₁₆ (structure by analogy)"]}}, "structure": {"cell": {"a": 9.177, "b": 6.549, "c": 6.229}, "sites": [["Ag", "4b", 0.2464, 0.2007, 0], ["Sn", "2a", 0, 0.7357, 0.0324], ["Ge", "2a", 0, 0.3385, 0.4964], ["S", "2a", 0, 0.347, 0.1324], ["S", "2a", 0, 0.663, 0.6123], ["S", "4b", 0.2037, 0.1863, 0.5945]], "relaxed_in": "r²SCAN", "starting_structure": "a calculated one from the Alexandria database"}, "ground_state": {"method": "r²SCAN", "program": "our DFT code", "energy_above_hull_meV_per_atom": 11, "magnetic_order": "none"}, "notes_on_the_results": {"notes": ["Charges from +1 to −1 were calculated, in a supercell of 64 atoms whose images lie 12.5 Å apart. There, at one mean-value k-point, away from Γ, VASP relaxed 15 defect structures with PBEsol, and then, with r²SCAN, the best at each charge that the defect held. A relaxation stops, often at its first step in the second functional, once it is predicted to gain under 4 meV more in the first or 8 meV in the second, and that gain is counted. One that runs out of steps may have up to 50 meV left. The size correction (after Kumagai and Oba) uses a static permittivity of 10 to 25 by axis. Of three sites it is on the one that is lowest at a charge of +1, by 0.34 and 0.36 eV in PBEsol. Its other charges were started only there, and on another site its levels may differ.", "Aligned by the mean electrostatic potential, HSE06's valence-band top lies 0.27 eV below r²SCAN's, and its conduction-band bottom 0.15 eV above r²SCAN's, whose gap is 1.77 eV with the supercell's settings. These values leave out spin–orbit coupling, which narrows the ground state's gap by 0.02 eV. Unless it is said below, a deep level stays put while those edges move, so its depth changes by that edge's shift.", "The level (+1/−1) is where those two charges cross, but the charge 0 may be stable between them, since the search for a trapped electron found only one that has at most a quarter of its orbital on any one atom, and whose depth this method can't give. Such a carrier can still be a small polaron that one atom shares with its neighbours. By r²SCAN or r²SCAN+rVV10, with the self-interaction taken out, most that we examined had over two thirds of their orbital on seven atoms. The charge of −1 may not be stable at all, since the state at a charge of 0 may lie lower.", "At a charge of +1, it has 1 Ge at 1.79 Å, where S had 1 Ge at 2.21 Å, 2 Ag at 2.56 to 2.64 Å and 1 Sn at 2.79 Å (of which 2 Ag are now 3.31 to 3.51 Å away and 1 Sn is now 3.26 Å away), and lies 0.6 Å off the site. At a charge of −1, it has 1 Sn at 2.12 Å, 1 Ag at 2.48 Å and 1 Ge at 2.56 Å, where S had 1 Ge at 2.21 Å, 2 Ag at 2.56 to 2.64 Å and 1 Sn at 2.79 Å (of which 1 Ag is now 4.07 Å away), and lies 1.2 Å off the site.", "These energies put the crystal 11 meV per atom above its competing phases of other formulas, which is within the functional's error, so it is taken as level with them, which narrows the chemical potentials' range or fixes them.", "These further numbers aren't settled. A state at a charge of 0 isn't counted, since a carrier might trap itself more deeply. If it is counted, then by r²SCAN's own states, at +1, 0 and −1, the metastable (+1/0) lies 0.49 eV below the conduction-band bottom. At a charge of 0 the search for a trapped electron found one that is bound by 0.51 eV, but only 23% of it lies on its leading atom. The distortion that traps the electron costs 0.63 eV, so that its light would peak at 1.05 eV.", "F₂ is taken as no richer than at 1000 K and 1 bar, and all else is at 0 K. With the Fermi level less than 0.17 eV above the valence-band top its energy is below zero, so it would form until it had pushed the Fermi level back."], "on_the_method": {"known_error": "Twenty donors' levels were 0.15 eV from measured ones on average, but the seven deeper than 0.1 eV were 0.4 off and the worst 1.4; formation energies were 0.5 eV off for Schottky and Frenkel pairs, nearly all in halides, and a like calculation of neutral oxygen vacancies was 0.8 eV off."}}, "run_times": {"this_property": ["Our DFT code, r²SCAN single point (16 atoms, 24 k-points): 12 s on 4 vCPUs (AMD EPYC).", "Our DFT code, HSE06 single point with band energies (16 atoms, 24 k-points, bands at 9 k-points): 3.4 min on 16 vCPUs (AMD EPYC).", "Our DFT code, r²SCAN single point with band energies (16 atoms, 64 k-points, bands at 4 k-points): 21 s on 4 vCPUs (Intel Xeon).", "Our DFT code, r²SCAN DFPT Γ-point phonons, permittivity and Born charges with their ground state (16 atoms, 36 k-points, 567-point k-mesh for the density and further k-points of its own for the field's response): 5.6 min on 16 vCPUs (AMD EPYC).", "pydefect, finite-size charge corrections, 20 runs: 2 to 4 s each on 4 vCPUs (AMD EPYC), summing to 43 s.", "Its runs, timed or not, include those on the perfect crystal, and any on an element, but not those behind its hull of competing phases."]}}